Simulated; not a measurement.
{"series": "C adatoms on faces of Co", "what_changes": "the face", "about": "These values are gathered from the members' own records, and the series may have further members that aren't given here. A pair of members is compared in the methods that have both. The methods disagree on it if two put it in opposite orders, each by more than any stated margin, and it's otherwise too close to tell if one is within that margin. Signs are counted likewise. A percentage is null where the mean size is within the margin. Agreement between methods doesn't show that they're right.", "quantities": [{"quantity": "barrier for hopping, in the easiest direction, in eV", "methods_and_checks": ["Plane-wave PAW in the DFT code. Sites and paths were searched on a learned potential that was corrected to each member's first method, and were converged in every semilocal one, while any hybrid's values are single points. A barrier for hopping is the highest saddle on the lowest route that was found from the adatom's lowest site to a copy of it, less that site's energy. On flat faces, mostly of metals, r²SCAN+rVV10's barriers have a median error of 26% against 87 measurements, which misses our mark of 20%."], "members": [{"member": "Co(0001)", "note": "Its own record lists a doubt.", "RPBE": 0.279, "r²SCAN+rVV10": 0.159}, {"member": "Co(10-10)", "RPBE": 0.582, "r²SCAN+rVV10": 0.603}, {"member": "fcc Co(100)", "RPBE": 1.787, "r²SCAN+rVV10": 1.607}, {"member": "fcc Co(111)", "RPBE": 0.265, "r²SCAN+rVV10": 0.187}], "agreement": {"margin": 0.02, "r²SCAN+rVV10 against RPBE": {"on_each_member's_sign": {"agree": 4, "disagree": 0}, "on_each_pair's_order": {"agree": 5, "disagree": 0, "too_close_to_tell": 1}, "mean_difference": -0.0892, "mean_absolute_difference_as_percent_of_the_mean_size": 13.7, "mean_absolute_difference_in_changes_between_members_as_percent_of_their_mean_size": 13.2}}}, {"quantity": "adsorption energy, in eV", "methods_and_checks": ["Plane-wave PAW in the DFT code. Sites and paths were searched on a learned potential that was corrected to each member's first method, and were converged in every semilocal one, while any hybrid's values are single points. An adsorption energy is from the clean slab and the free atom, and is negative where the atom binds. Against 26 measured adsorption energies of metal atoms, nearly all on metals, r²SCAN+rVV10's median error is 26% (0.53 eV; always guessing the measured median gives 15%), and it binds too strongly in 21. That misses our mark of 10%."], "members": [{"member": "Co(0001)", "note": "Its own record lists a doubt.", "RPBE": -6.368, "r²SCAN+rVV10": -6.428}, {"member": "Co(10-10)", "RPBE": -6.683, "r²SCAN+rVV10": -6.774}, {"member": "fcc Co(100)", "RPBE": -7.377, "r²SCAN+rVV10": -7.159}, {"member": "fcc Co(111)", "RPBE": -6.396, "r²SCAN+rVV10": -6.596}], "agreement": {"margin": 0.02, "r²SCAN+rVV10 against RPBE": {"on_each_member's_sign": {"agree": 4, "disagree": 0}, "on_each_pair's_order": {"agree": 6, "disagree": 0}, "mean_difference": -0.0333, "mean_absolute_difference_as_percent_of_the_mean_size": 2.1, "mean_absolute_difference_in_changes_between_members_as_percent_of_their_mean_size": 38.8}}}]}